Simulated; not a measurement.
{"formula": "Pd3Pt3In", "space_group": "P6_3/m", "property": "orbital make-up of the electronic states", "method": {"name": "r²SCAN, with Löwdin's projections of the states", "program": "our DFT code", "known_error": "In our tests on 61 crystals, our DFT code and VASP agreed within 0.05 eV on a centre and 1 point on a share nine times in ten, but another choice of orbitals often changes a share by 10 to 60% of itself, and typically moves a centre by 0.1 eV, or by 0.3 for an early metal's d and 0.7 for a metal's p."}, "notes": ["Our DFT code projects the states on free atoms' orbitals, made orthogonal by Löwdin's method, and our own script averages over energy, so counts and shares are approximate.", "A shell's centre is the mean energy of the middle 80% of its filled states, over all its element's atoms, and its marks are the means around their 10% and 90% points. Its count includes its share of the bonds, so a formally empty shell has one too.", "Energies are from the Fermi level, and states are counted down to −12 eV, or −17 for In 5s and In 5p. A shell may have gaps between its marks, so its centre is a mean and needn't be a level. Weight in a distant band can pull a mark far out, and the centre too.", "Densities of states are of both spins, and are converged to about 5%, except beside narrow peaks and in dips. Those at the Fermi level are averaged over about 0.1 eV, so beside a steep edge they take in its tail.", "The rest of the states lies in shells that aren't named, such as most elements' outer s, or in no orbital, as between the atoms. Most metals' empty p shells aren't projected on, so their neighbours' counts and shares take in part of that weight.", "These states are calculated without spin–orbit coupling, which would split In 5p and Pt 5d."], "caution": "The crystal's structure or ground state is in some doubt; see the notes after the results.", "structure": {"cell": {"a": 7.383, "c": 4.667}, "sites": [["Pd", "6h", 0.0439, 0.237, 0.25], ["Pt", "6h", 0.4662, 0.3774, 0.25], ["In", "2c", "1/3", "2/3", 0.25]], "relaxed_in": "r²SCAN", "starting_structure": "a calculated one from the Alexandria database"}, "values": {"filled_shells": {"Pd 4d": {"electrons_per_atom": 9.3, "centre_eV": -2.54, "lower_mark_eV": -4.8, "upper_mark_eV": -0.5}, "Pt 5d": {"electrons_per_atom": 9.0, "centre_eV": -2.86, "lower_mark_eV": -5.0, "upper_mark_eV": -0.6}, "In 5s": {"electrons_per_atom": 1.1, "centre_eV": -6.82, "lower_mark_eV": -8.7, "upper_mark_eV": -2.0}, "In 5p": {"electrons_per_atom": 2.1, "centre_eV": -4.24, "lower_mark_eV": -6.5, "upper_mark_eV": -1.1}}, "states_at_the_fermi_level_per_eV_per_atom": 1.33, "mean_states_per_eV_per_atom_in_ranges_from_the_fermi_level": {"−1.5 to 0 eV": 1.55, "−0.3 to 0 eV": 1.66, "0 to 0.3 eV": 0.74, "0 to 1.5 eV": 0.4}, "shares_at_the_fermi_level_percent": {"Pd 4d": 46, "Pt 5d": 46, "In 5p": 2, "In 5s": 1, "the rest": 5}, "states_at_the_fermi_level_per_eV_per_atom_of_its_element": {"Pd 4d": 1.44, "Pt 5d": 1.41, "In 5s": 0.091, "In 5p": 0.22}}, "ground_state": {"method": "r²SCAN", "program": "our DFT code", "energy_above_hull_meV_per_atom": 88, "magnetic_order": "ferromagnetic", "kind_of_order_is_decided_in_this_method": false}, "notes_on_the_results": {"notes": ["Within 1.5 eV of the Fermi level the density of states, per eV and atom and averaged over about 0.1 eV, is highest (1.71) at −0.15 eV. Within 1.5 eV of the Fermi level it is lowest (0.26) at +0.40 eV.", "The remaining notes are on the crystal's structure and ground state.", "The magnetic order is undecided, since the lowest states are too close to rank with confidence. DFT often gives a metal weak moments that the real one lacks, so this one's may not be real."]}, "run_times": {"this_property": ["Our DFT code, r²SCAN single point with density of states (14 atoms, 288 k-points, 1,694-point k-mesh for the density of states, spin-polarised): 2.1 min on 16 vCPUs (Intel Xeon)."]}}